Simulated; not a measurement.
{"material": "Ruddlesden–Popper Sr₄Ti₃O₁₀ with 1 K for Sr and 1 Ta for Ti in 2 formula units, in the lowest arrangement found, stress-free", "wanted": "its permittivity, soft modes and gap, as a capacitor's dielectric", "series": ["Ruddlesden–Popper Sr₄Ti₃O₁₀ with n times 1 K for Sr and 1 Ta for Ti, in the lowest arrangement found, stress-free: the share changes"], "method": "Plane-wave PAW DFT in VASP 6.6.1 (a patched build, r10), at 0 K and without spin, in a neutral periodic cell, Sr₇KTi₅TaO₂₀. It has a cutoff of 600 eV, mostly the GW potentials, a correction for Pulay stress, and 16 k-points, moved a quarter of a step off Γ. The learned potential PET-MAD relaxed all 12 distinct arrangements of the added and missing atoms. It then searched for distortions from 202 shaken starts, and PBEsol relaxed its lowest 3 minima and went on from the lowest. The arrangements had two searches, of which the second and longer favoured symmetric ones, and replaced the first only if PBEsol put it 3 meV per formula unit lower. Each functional relaxed the atoms and the lattice itself, and went on downhill wherever a vibration at Γ was unstable, alone or with a strain, whose stiffness was taken from the learned potential. So only distortions with this cell's period were tried. Force constants are by central differences: along all 99 directions in PBEsol, and along the soft and polar ones (21 in r²SCAN+rVV10 and 23 in the LDA) in the others, with PBEsol's between the rest. Optical permittivities and Born charges are by perturbation theory, which VASP doesn't have for meta-GGAs. So each permittivity that is labelled r²SCAN+rVV10 has that functional's structure and forces, but PBEsol's optical part and Born charges on that structure. For fields of 1 MV/cm, the atoms are relaxed at fixed strain under the field's forces on their zero-field Born charges, with the symmetry that the field leaves. Gaps are on a finer mesh through Γ. A hybrid's is for the r²SCAN+rVV10 structure, as PBEsol's gap there plus the hybrid's change from it on a coarse mesh. The dielectric-dependent hybrid is PBE0 with its share of exact exchange set to 1 over PBEsol's mean optical permittivity there.", "definitions": "Permittivities are relative and at fixed strain, for one domain with classical ions at 0 K, and have no part from moving walls, hopping defects or carriers. a, b and c are the conventional axes of the ideal Ruddlesden–Popper structure, as this cell deforms them. Where it shears them, values along a, b and c are along the three perpendicular directions that lie nearest to them. A mean is a third of the trace. A numerical range is for every force constant being 0.1 eV/Å² stiffer or softer, and a permittivity is given as over a value where a direction that carries a dipole is too flat to resolve. The permittivity between two fields is the change in electric displacement over the change in field, each applied to the relaxed cell. An axis's soft mode is the lowest transverse vibration that gives at least a tenth of the ions' permittivity along it, or else the one that gives most. Where several give about a tenth, a slight change in the forces can change which that is. A negative frequency is an imaginary one. A polar distortion is one that allows a polarisation which the ions on their ideal sites wouldn't, and may be only a dopant's off-centring. Shifts are from the nearest ideal sites, less the anions' mean shift. Their polarisation has no part from the electrons, and includes that of the atoms that move around a dopant or vacancy, which isn't ferroelectricity. Space groups hold within 0.012 Å, and coordinations are Hoppe's effective ones. A cell's framework is the bonds of the cations on Ti's sites, up to 1.3 times each one's mean length. The cell counts as its phase while it keeps most of the ideal framework's bonds, gains few others, and keeps roughly its shape, so it may be tilted, distorted, or rebuilt around a dopant.", "known_errors": ["Against measurements, where the first method is judged by marks that were set beforehand. In these checks alone, a cell with any polar distortion counts as having a 1/ε of 0, since none of the measured crystals is ferroelectric.", "1/ε of titanates and KTaO₃ at room temperature, in r²SCAN+rVV10, PBEsol and the LDA: 5 values are off by a mean 46%, 61% and 32%, or with signs −43%, −61% and −12% (mark 20%). That misses. Scored again afterwards, with each polar cell's own permittivity: 5 values are off by a mean 36%, 42% and 32%, or with signs −33%, −41% and −12%.", "1/ε of rutile, titanates and BaZrO₃ under 50 K, in r²SCAN+rVV10, PBEsol and the LDA: 6 values are off by a mean 32%, 49% and 31%, or with signs −27%, −49% and −2.7% (mark 20%). That misses.", "1/ε between undoped oxides or their axes, in r²SCAN+rVV10, PBEsol and the LDA: 20 changes are off by 23%, 24% and 26% of their mean size (mark 50%); the sign is right in 20, 20 and 20 of 20 (mark 80%). That passes. Scored again afterwards, with each polar cell's own permittivity: 20 changes are off by 24%, 26% and 26% of their mean size; the sign is right in 20, 19 and 20 of 20.", "1/ε with doping or alloying, in rutile, perovskites and MgO, where Al in rutile has only a sign, in r²SCAN+rVV10, PBEsol and the LDA: 7 changes are off by 132%, 122% and 136% of their mean size (mark 50%); the sign is right in 8, 5 and 7 of 10 (mark 80%). That misses. Scored again afterwards, with each polar cell's own permittivity: 7 changes are off by 62%, 72% and 63% of their mean size; the sign is right in 8, 6 and 7 of 10.", "Whether a crystal, alloy or strained film is ferroelectric when cold, in r²SCAN+rVV10, PBEsol and the LDA: it's right in 17, 15 and 17 of 19 (mark 80%). That passes.", "SrTiO₃'s permittivity between ±1 MV/cm at room temperature, from a fit that is probably extrapolated, and which of two directions in rutile a field lowers more, in r²SCAN+rVV10, PBEsol and the LDA: 1 value is off by 39%, 54% and 17%, or with signs 39%, 54% and 17% (mark 30%); the sign is right in 1, 1 and 1 of 1 (mark 100%). That misses.", "Undoped oxides' soft modes at room temperature, in r²SCAN+rVV10, PBEsol and the LDA: 11 values are off by a mean 17%, 27% and 15%, or with signs −14%, −27% and −9% (mark 15%). That misses.", "Undoped oxides' lattice constants at room temperature, in r²SCAN+rVV10, PBEsol and the LDA: 12 values are off by a mean 0.2%, 0.3% and 1.2%, or with signs −0.2%, −0.3% and −1.2% (mark 0.5%). That passes.", "Undoped oxides' optical permittivity, which for the first method is PBEsol's on its structure, in r²SCAN+rVV10, PBEsol and the LDA: 7 values are off by a mean 15%, 16% and 15%, or with signs 15%, 16% and 15% (mark 10%). That misses.", "Undoped oxides' gaps, mostly optical ones, in HSE06, the dielectric-dependent hybrid, r²SCAN+rVV10, PBEsol and the LDA: 18 values are off by a mean 8%, 6%, 29%, 42% and 40%, or with signs −2.6%, 3.0%, −29%, −42% and −40% (mark 10%); 11 changes are off by 38%, 20%, 38%, 48% and 43% of their mean size (mark 50%); the sign is right in 10, 11, 10, 9 and 10 of 11 (mark 80%). That passes.", "A ferroelectric cell's permittivity is that of one frozen domain. So a dopant or strain that makes it more polar can lower it here, and yet raise it at room temperature, by bringing the Curie point nearer. No such permittivity has a check against measurements.", "A finer k-mesh moved a soft mode's force constant by up to 0.1 eV/Å² in rutile, anatase and SrTiO₃, which is about 3% of a permittivity of 100, and 30% of one of 1,000. Equivalent axes can differ by as much. Four cases were repeated whole on finer meshes, which moved their gaps by under 1%.", "In the first 63 repeats in Quantum ESPRESSO, with other potentials, PBEsol's 1/ε differed by a median 3%. Soft crystals differed more: KTaO₃'s permittivity was about 330 here and 2,500 there, and BaO's 109 and 75.", "A doped cell is one arrangement, and not an average over them. So the arrangement, and the cell's shape, can decide the sign of a change, and of a trend with the share.", "The learned potential slightly favours polar forms. Of the first 135 cells that were searched again from another seed, two ended lower, by 1 and 4 meV per formula unit. "], "doubts": ["Some of these results are doubtful; see the notes after them."], "static_permittivity_along_a_b_c": {"r²SCAN+rVV10": [102, 103, 23.1], "PBEsol": [131, 134, 24.5], "LDA": [91.5, 93.3, 23.1]}, "mean_static_permittivity": {"r²SCAN+rVV10": 76.0, "PBEsol": 96.5, "LDA": 69.3}, "optical_permittivity_along_a_b_c": {"PBEsol on the r²SCAN+rVV10 structure": [5.45, 5.45, 5.01], "PBEsol": [5.45, 5.44, 5.02], "LDA": [5.48, 5.48, 5.08]}, "along b (the most polarisable axis in PBEsol)": {"static_permittivity's_numerical_range": {"r²SCAN+rVV10": [98.1, 109], "PBEsol": [124, 148], "LDA": [88.6, 99.3]}, "permittivity_between_fields_of_±1_MV_per_cm": {"r²SCAN+rVV10": 93.3, "PBEsol": 112, "LDA": 86.2}, "polarisation_gained_in_each_field_uC_per_cm2": {"r²SCAN+rVV10": [8.17, 8.17], "PBEsol": [9.8, 9.8], "LDA": [7.54, 7.54]}, "energy_stored_in_each_field_J_per_cm3": {"r²SCAN+rVV10": [3.89, 3.89], "PBEsol": [4.48, 4.48], "LDA": [3.61, 3.61]}}, "soft_mode_along_a_b_c_per_cm": {"r²SCAN+rVV10": [133, 133, 240], "PBEsol": [104, 102, 232], "LDA": [130, 131, 244]}, "its_share_of_the_ions'_permittivity": {"r²SCAN+rVV10": [0.5, 0.33, 0.12], "PBEsol": [0.13, 0.1, 0.12], "LDA": [0.32, 0.32, 0.13]}, "the_cell's_lowest_and_highest_optical_vibration_per_cm": {"PBEsol": [54, 844]}, "gap_eV": {"r²SCAN+rVV10": 2.25, "PBEsol": 1.85, "LDA": 1.83, "HSE06": 3.37, "dielectric-dependent hybrid": 3.55}, "dielectric-dependent_hybrid's_share_of_exact_exchange": 0.189, "space_group": {"r²SCAN+rVV10": "C2, whose arrangement is itself polar", "PBEsol": "C2, whose arrangement is itself polar", "LDA": "C2, whose arrangement is itself polar"}, "a_b_c_A": {"r²SCAN+rVV10": [3.891, 3.892, 28.551], "PBEsol": [3.885, 3.886, 28.496], "LDA": [3.848, 3.849, 28.207]}, "angles_deg": {"r²SCAN+rVV10": [90.0, 90.0, 90.0], "PBEsol": [90.0, 90.0, 90.0], "LDA": [90.0, 90.0, 90.0]}, "volume_per_formula_unit_A3": {"r²SCAN+rVV10": 216.16, "PBEsol": 215.13, "LDA": 208.85}, "mean_polar_shift_of_Ti_along_a_b_c_A": {"r²SCAN+rVV10": [0.0, 0.0, 0.07], "PBEsol": [0.0, 0.0, 0.071], "LDA": [0.0, 0.0, 0.063]}, "polarisation_of_the_ions'_shifts_by_formal_charges_uC_per_cm2": {"r²SCAN+rVV10": 7.7, "PBEsol": 8.0, "LDA": 7.2}, "mean_angle_at_the_anions_that_join_octahedra_deg": {"r²SCAN+rVV10": 170.9, "PBEsol": 170.4, "LDA": 170.0}, "what_explains_them_in_r²SCAN+rVV10": {"by_element": {"Sr": {"mean_bond_A": 2.702, "shortest_bond_A": 2.504, "coordination": 10.0, "largest_shift_A": 0.2, "mean_PBEsol_born_charge_along_a_b_c_e": [2.46, 2.47, 2.66]}, "K": {"mean_bond_A": 2.72, "shortest_bond_A": 2.537, "coordination": 8.8, "largest_shift_A": 0.09, "mean_PBEsol_born_charge_along_a_b_c_e": [1.1, 1.11, 1.42]}, "Ti": {"mean_bond_A": 1.946, "shortest_bond_A": 1.838, "coordination": 5.7, "largest_shift_A": 0.19, "mean_PBEsol_born_charge_along_a_b_c_e": [6.87, 6.86, 5.48]}, "Ta": {"mean_bond_A": 1.976, "shortest_bond_A": 1.939, "coordination": 6.0, "largest_shift_A": 0.03, "mean_PBEsol_born_charge_along_a_b_c_e": [7.86, 7.89, 6.46]}, "O": {"largest_shift_A": 0.34, "mean_PBEsol_born_charge_along_a_b_c_e": [-3.03, -3.03, -2.69]}}, "framework's_bonds": {"ideal": 36, "lost": 0, "new": 0}, "valence_edge": {"over_the_mean_potential_at_the_oxygen_cores_eV": 122.23, "elements'_shares": {"O": 0.98}}, "conduction_edge": {"over_the_mean_potential_at_the_oxygen_cores_eV": 124.47, "elements'_shares": {"Ti": 0.94}}}, "changes": {"from": "Ruddlesden–Popper Sr₄Ti₃O₁₀, stress-free", "1000 over the mean static permittivity": {"r²SCAN+rVV10": 7.8, "PBEsol": 8.4, "LDA": 7.7, "methods_agree_on_the_sign": "yes"}, "the permittivity between fields of ±1 MV/cm along the most polarisable axis": {"r²SCAN+rVV10": -53.7, "PBEsol": -60.0, "LDA": -48.8, "methods_agree_on_the_sign": "yes"}, "the gap, in eV": {"r²SCAN+rVV10": -0.02, "PBEsol": -0.02, "LDA": -0.05, "HSE06": -0.03, "dielectric-dependent hybrid": 0.1, "methods_agree_on_the_sign": "no"}}, "r²SCAN+rVV10_structure": {"cell_A": [[3.89, 3.892, 0.0], [3.891, -3.892, 0.0], [-1.945, -1.946, -14.276]], "fractional_positions": {"Sr": "0.2036 0.5000 0.4072; 0.0724 0.5000 0.1447; 0.7036 0.0000 0.4071; 0.5722 0.0000 0.1444; 0.4246 0.0000 0.8492; 0.7970 0.5000 0.5940; 0.9260 0.5000 0.8520", "K": "0.2955 0.0000 0.5910", "Ti": "0.3558 0.5000 0.7116; 0.1422 0.0000 0.2845; 0.8557 0.0000 0.7113; 0.6394 0.5000 0.2787; 0.4982 0.5000 0.9963", "Ta": "0.9996 0.0000 0.9993", "O": "0.1111 0.2520 0.7256; 0.1072 0.7441 0.7255; 0.2914 0.5000 0.5829; 0.4335 0.5000 0.8670; 0.3952 0.2440 0.2779; 0.6184 0.2559 0.7255; 0.2067 0.0000 0.4133; 0.7913 0.0000 0.5825; 0.0694 0.0000 0.1388; 0.9317 0.0000 0.8634; 0.2084 0.2947 0.0022; 0.3829 0.7437 0.2779; 0.6146 0.7480 0.7256; 0.2955 0.7928 0.0016; 0.8827 0.7560 0.2779; 0.8950 0.2563 0.2779; 0.7093 0.5000 0.4186; 0.5702 0.5000 0.1405; 0.7938 0.7053 0.0022; 0.7061 0.2072 0.0016"}}, "notes_on_the_results": {"doubts": ["In PBEsol the cell is polar, so its permittivity may be a frozen ferroelectric's, and far from that at room temperature."]}, "run_times": ["a search with the learned potential PET-MAD (34 atoms): 233 s on 16 vCPUs (AMD EPYC).", "a search with the learned potential PET-MAD (34 atoms): 206 s on 32 vCPUs (Intel Xeon).", "PBEsol relaxation in VASP, 4 runs (34 atoms): 448 to 644 s each on 32 vCPUs (AMD EPYC).", "PBEsol forces on displaced atoms in VASP, 11 runs (34 atoms): 937 to 2,379 s each on 32 vCPUs (AMD EPYC, Intel Xeon).", "r²SCAN+rVV10 relaxation in VASP (34 atoms): 1,580 s on 32 vCPUs (AMD EPYC).", "PBEsol permittivity and Born charges by perturbation theory in VASP, 2 runs (34 atoms): 2,330 to 3,473 s each on 32 vCPUs (AMD EPYC, Intel Xeon).", "r²SCAN+rVV10 forces on displaced atoms in VASP, 11 runs (34 atoms): 635 to 1,447 s each on 32 vCPUs (AMD EPYC, Intel Xeon).", "r²SCAN+rVV10 relaxation under constant forces in VASP (34 atoms): 3,052 s on 32 vCPUs (AMD EPYC).", "r²SCAN+rVV10 levels on a fine mesh in VASP (34 atoms): 741 s on 32 vCPUs (AMD EPYC).", "PBEsol relaxation under constant forces in VASP (34 atoms): 583 s on 32 vCPUs (AMD EPYC).", "PBEsol levels on a fine mesh in VASP, 2 runs (34 atoms): 263 to 296 s each on 32 vCPUs (AMD EPYC, Intel Xeon).", "LDA relaxation in VASP (34 atoms): 780 s on 32 vCPUs (Intel Xeon).", "LDA forces on displaced atoms in VASP, 5 runs (34 atoms): 418 to 1,662 s each on 32 vCPUs (AMD EPYC, Intel Xeon).", "LDA permittivity and Born charges by perturbation theory in VASP (34 atoms): 2,454 s on 32 vCPUs (AMD EPYC).", "LDA relaxation under constant forces in VASP (34 atoms): 612 s on 32 vCPUs (AMD EPYC).", "LDA levels on a fine mesh in VASP (34 atoms): 324 s on 32 vCPUs (AMD EPYC).", "HSE06 single point in VASP (34 atoms): 3,782 s on 32 vCPUs (AMD EPYC).", "dielectric-dependent hybrid single point in VASP (34 atoms): 1,618 s on 32 vCPUs (AMD EPYC)."]}